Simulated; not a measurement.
{"subject": "A step of wet etching: the Si–H bond of Si(OH)₂F–H, attacked in water by HF₂⁻, with 3 further water molecules", "context": "The molecule can be a dissolved product of etching. The etchant is met in buffered and dilute HF. Clusters and etchants are crossed systematically, so this needn't be a workable etch, and one step's rate isn't a film's etch rate.", "cluster_smiles": "O[Si:1](O)(F)[H:2]", "etchant_smiles": "[F-:3].F", "numbered_atoms": "1 is the centre, 2 leaves it, and 3 or an atom like it attacks. Protons on N, O, S and halogens are free to move, so the names are of the starting forms.", "total_charge": -1, "method": {"search": "A learned potential (OrbMol-v2), with a correction for the solvent that we fitted to DFT, searched at random for the complexes, intermediates and saddles, with protons passing directly or by way of the other molecules. It kept only paths on which the named etchant breaks the named bond, though a water may bind the centre too, and which leave the cluster's other bonds whole. So an attack by another of the molecules, on another bond or on a capping group may be faster. Most of that search ran on a quicker network that we taught to copy the potential, which then refined the lowest. All structures are closed shells, so no path by way of radicals, or of the solid's own electrons and holes, was searched.", "structures_and_vibrations": "B3LYP-D4 in PySCF, in a C-PCM continuum of water with SMD's radii (but at least 2 Å for metals), then converged the lowest candidates, followed each saddle downhill to both its ends by relaxations in short steps, and gave the vibrations, by differences of its forces. Its basis is def2-SVP on H to F, and def2-TZVP on heavier atoms without the main groups' f functions, with diffuse functions on N, chalcogens and halogens. Every structure, vibration and energy here is from DFT or beyond. ", "energies": "Final energies are single points by PySCF, in the def2-TZVPD basis with density fitting, in SMD's continuum of water at 25 °C, with SMD18's radii for Br and I and at least 2 Å for each metal. Elements past Kr have def2's scalar-relativistic core potentials, and there is no other relativity, no spin–orbit coupling and no counterpoise correction. The second continuum is C-PCM, with 1.2 times the van der Waals radii (1.32 Å for H, and at least 2.4 Å for metals) and no surface tensions. The values in a vacuum are on the same structures. There most ions with two or more negative charges don't bind their last electrons, which only the basis holds in. CCSD(T) is a composite estimate of its basis limit in a vacuum, with ωB97M-V's solvation energy added: Hartree–Fock in quadruple zeta, MP2's correlation extrapolated from triple and quadruple zeta (both by PySCF), and Psi4's DLPNO-CCSD(T) less its local MP2 in triple zeta, with its normal cut-offs, but for a tight one on pairs and looser ones on triples. The bases are jun-cc-pV(n+d)Z for H, B to F and Al to Cl, cc-pwCVnZ for the d block, and aug-cc-pwCVnZ less its highest diffuse shell for the heavier p block, with core potentials from Cu on. The d block's outer cores and the heavier p block's d shells are correlated, and other cores are frozen. On 14 small reactions of ours, the local approximation was 0.014 eV (0.6% of their mean size) from canonical CCSD(T) on average, and at most 0.04 eV (3%), and bound every complex a little too weakly.", "charges_and_bond_orders": "Charges, Wiberg's bond orders (both in intrinsic atomic orbitals) and frontier levels are ωB97M-V's in SMD. Atoms are numbered by their lines in that point's own structure, and angles are in degrees.", "free_energies": "A free energy adds to each method's energy the zero-point and thermal terms of a rigid rotor and harmonic oscillator, with Grimme's free-rotor entropy for soft modes, at 1 mol/L. Each state is the lowest arrangement that was found for it, with no symmetry number or entropy of conformers, so values are for one bond. Changes of conformer and of hydrogen bonds, the moves of protons away from an intermediate's centre or within the reactants' and products' complexes, and a metal's uptake of water are all taken to be fast.", "barriers_and_rates": "The barrier is the largest rise in free energy along the path, from the separate reactants, their complex, or any intermediate that is reached before that rise's top. B3LYP-D4, with estimated thermal terms, judges which minima off the path are so reached. But where such a minimum seemed deep enough to raise the barrier, and its way in lay within about 30 kJ/mol of that top, ωB97M-V at 25 °C settles it for all methods. Every method's barrier is along the path that is lowest by ωB97M-V, which needn't be its own lowest. Rates are Eyring's, with no tunnelling or recrossing. The continuum is that of pure water at 25 °C at every temperature, which is a rough stand-in for a hot or concentrated bath, and its own entropy is counted in the energy. Bringing molecules together costs a gas's entropy here, so a barrier from the separate reactants probably grows too fast with temperature, by roughly 15 kJ/mol in 100 K, and these rates give no reliable activation energy."}, "known_errors": "These calculations missed their check against measurements, in every method. On 31 measured rates of molecules in water, ωB97M-V's barriers are 13 kJ/mol (17%) off on average, which is over a hundredfold in rate. It orders 49 of 53 clearly different pairs of molecules' rates rightly, but its differences are about as far off as the measured ones are large. Against 19 etch rates of Si, Ge and their compounds, each taken as one site's barrier, it's 27 kJ/mol (30%) off, and orders only 16 of 21 clear pairs rightly, so it doesn't predict selectivities. Its 22 activation energies are 30 kJ/mol (51%) too low on average. No molecule tested an oxidation, fluoride's attack on Si, or any bond of Si or Ge but Si–O, and nothing tested HfO₂, ZrO₂, a low-k film or any III–V compound but AlN. For Si–Si and Si–H bonds, ωB97M-V's barriers are 4 kJ/mol (5%) off on average against five etch rates of silicon, in baths with no oxidant. In our own tests, three new searches in place of the one, with an earlier and less thorough way of following them up, moved 102 barriers by 4 kJ/mol (6%) on average, 13 of them by over 10, and by at most 26. Converging and vibrating the structures again in a triple-zeta basis on every atom moved 21 smaller cases' barriers by 1.2 kJ/mol (1.4%) on average, and by at most 4. The forces leave out the grid's response. Adding it, on a finer grid, moved 34 structures' free energies by 0.3 kJ/mol on average (0.4% of a typical barrier), and by at most 3.", "separate_reactants": {"about": "The zero of every level is the cluster alone at 1 mol/L, and the etchant together with its waters at 1 mol/L, each in the continuum. The etchant's waters are arranged as in a further search, for forms with fewer hydrogen bonds, whose softer vibrations lower the free energy. ", "cluster": {"centre": "Si2", "centre's_charge": 1.76, "centre's_neighbours": [{"atoms": "Si2–H6", "group": "H, which leaves", "length_ang": 1.46, "bond_order": 0.87, "charge": -0.2}, {"atoms": "Si2–O1", "group": "OH", "length_ang": 1.628, "bond_order": 0.79, "charge": -0.91, "hydrogen_bonds_accepted": 0, "angle_from_the_leaving_atom": 108}, {"atoms": "Si2–O3", "group": "OH", "length_ang": 1.628, "bond_order": 0.79, "charge": -0.91, "hydrogen_bonds_accepted": 0, "angle_from_the_leaving_atom": 108}, {"atoms": "Si2–F4", "group": "F", "length_ang": 1.62, "bond_order": 0.61, "charge": -0.59, "hydrogen_bonds_accepted": 0, "angle_from_the_leaving_atom": 109}], "highest_filled_eV": -11.949, "lowest_empty_eV": 0.835}, "etchant_with_its_waters": {"molecules": "HF₂⁻ + 3 H₂O", "highest_filled_eV": -11.33, "imaginary_modes_counted_as_real_per_cm": ["52i"]}}, "mechanism": "associative: the centre takes a new group, and the bond breaks afterwards", "lowest_path_found": [{"point": "the reactants' complex", "molecules": "SiH₃O₂F + HF₂⁻ + 3 H₂O", "free_energy_at_25_C_kJ_per_mol": {"ωB97M-V": 16.1, "PBE0-D3(BJ)": 8.4, "r²SCAN-D4": 3.8, "LC-ωPBE-D3(BJ)": 19.4, "CCSD(T)": 21.3, "ωB97M-V in C-PCM": 8.8}, "energy_without_thermal_terms_by_ωB97M-V_kJ_per_mol": -58.6, "centre": "Si2", "centre's_charge": 1.72, "centre's_neighbours": [{"atoms": "Si2–H5", "group": "H, which leaves", "length_ang": 1.465, "bond_order": 0.86, "charge": -0.21}, {"atoms": "Si2–O1", "group": "OH", "length_ang": 1.618, "bond_order": 0.82, "charge": -0.95, "hydrogen_bonds_accepted": 0, "angle_from_the_leaving_atom": 109}, {"atoms": "Si2–O3", "group": "OH", "length_ang": 1.621, "bond_order": 0.81, "charge": -0.94, "hydrogen_bonds_accepted": 0, "angle_from_the_leaving_atom": 109}, {"atoms": "Si2–F4", "group": "F", "length_ang": 1.629, "bond_order": 0.59, "charge": -0.6, "hydrogen_bonds_accepted": 0, "angle_from_the_leaving_atom": 107}]}, {"point": "saddle 1", "what": "Between the two ends of its descents, Si2–F6 forms.", "unstable_mode_per_cm": "106i", "that_mode_mostly_changes": ["Si2–F6"], "free_energy_at_25_C_kJ_per_mol": {"ωB97M-V": 29.2, "PBE0-D3(BJ)": 31.1, "r²SCAN-D4": 22.1, "LC-ωPBE-D3(BJ)": 38.1, "CCSD(T)": 34.9, "ωB97M-V in C-PCM": 25.2}, "energy_without_thermal_terms_by_ωB97M-V_kJ_per_mol": -47.0, "centre": "Si2", "centre's_charge": 1.72, "centre's_neighbours": [{"atoms": "Si2–H5", "group": "H, which leaves", "length_ang": 1.466, "bond_order": 0.82, "charge": -0.25}, {"atoms": "Si2–O1", "group": "OH", "length_ang": 1.653, "bond_order": 0.73, "charge": -0.92, "hydrogen_bonds_accepted": 0, "angle_from_the_leaving_atom": 118}, {"atoms": "Si2–O3", "group": "OH", "length_ang": 1.633, "bond_order": 0.78, "charge": -0.94, "hydrogen_bonds_accepted": 0, "angle_from_the_leaving_atom": 118}, {"atoms": "Si2–F4", "group": "F", "length_ang": 1.655, "bond_order": 0.55, "charge": -0.64, "hydrogen_bonds_accepted": 0, "angle_from_the_leaving_atom": 99}, {"atoms": "Si2–F6", "group": "F", "length_ang": 2.231, "bond_order": 0.19, "charge": -0.61, "hydrogen_bonds_accepted": 2, "angle_from_the_leaving_atom": 79}]}, {"point": "intermediate 1", "what": "an adduct", "molecules": "SiH₃O₂F₂⁻ + HF + 3 H₂O", "free_energy_at_25_C_kJ_per_mol": {"ωB97M-V": 13.1, "PBE0-D3(BJ)": 12.6, "r²SCAN-D4": 4.3, "LC-ωPBE-D3(BJ)": 18.8, "CCSD(T)": 17.1, "ωB97M-V in C-PCM": 8.2}, "energy_without_thermal_terms_by_ωB97M-V_kJ_per_mol": -69.2, "centre": "Si2", "centre's_charge": 1.72, "centre's_neighbours": [{"atoms": "Si2–H5", "group": "H, which leaves", "length_ang": 1.478, "bond_order": 0.82, "charge": -0.26}, {"atoms": "Si2–O1", "group": "OH", "length_ang": 1.691, "bond_order": 0.67, "charge": -0.88, "hydrogen_bonds_accepted": 1, "angle_from_the_leaving_atom": 121}, {"atoms": "Si2–O3", "group": "OH", "length_ang": 1.689, "bond_order": 0.68, "charge": -0.89, "hydrogen_bonds_accepted": 1, "angle_from_the_leaving_atom": 121}, {"atoms": "Si2–F4", "group": "F", "length_ang": 1.736, "bond_order": 0.47, "charge": -0.67, "hydrogen_bonds_accepted": 0, "angle_from_the_leaving_atom": 90}, {"atoms": "Si2–F6", "group": "F", "length_ang": 1.731, "bond_order": 0.45, "charge": -0.64, "hydrogen_bonds_accepted": 1, "angle_from_the_leaving_atom": 90}]}, {"point": "saddle 2", "what": "Between the two ends of its descents, Si2–H5 breaks and H13 moves from F7 to H5.", "unstable_mode_per_cm": "517i", "that_mode_mostly_changes": ["F7–H13", "H5–H13", "Si2–H5"], "free_energy_at_25_C_kJ_per_mol": {"ωB97M-V": 64.0, "PBE0-D3(BJ)": 58.4, "r²SCAN-D4": 38.8, "LC-ωPBE-D3(BJ)": 73.7, "CCSD(T)": 71.7, "ωB97M-V in C-PCM": 59.8}, "energy_without_thermal_terms_by_ωB97M-V_kJ_per_mol": -9.2, "centre": "Si2", "centre's_charge": 1.9, "centre's_neighbours": [{"atoms": "Si2–H5", "group": "H, which leaves", "length_ang": 1.751, "bond_order": 0.33, "charge": -0.29}, {"atoms": "Si2–O1", "group": "OH", "length_ang": 1.644, "bond_order": 0.75, "charge": -0.94, "hydrogen_bonds_accepted": 0, "angle_from_the_leaving_atom": 89}, {"atoms": "Si2–O3", "group": "OH", "length_ang": 1.641, "bond_order": 0.75, "charge": -0.94, "hydrogen_bonds_accepted": 0, "angle_from_the_leaving_atom": 89}, {"atoms": "Si2–F4", "group": "F", "length_ang": 1.663, "bond_order": 0.54, "charge": -0.64, "hydrogen_bonds_accepted": 0, "angle_from_the_leaving_atom": 172}, {"atoms": "Si2–F6", "group": "F", "length_ang": 1.64, "bond_order": 0.58, "charge": -0.6, "hydrogen_bonds_accepted": 0, "angle_from_the_leaving_atom": 80}], "other_changing_bonds": [{"atoms": "H5–H13", "length_ang": 0.965, "bond_order": 0.45}, {"atoms": "F7–H13", "length_ang": 1.186, "bond_order": 0.37}]}, {"point": "the products' complex", "molecules": "SiH₂O₂F₃⁻ + H₂ + 3 H₂O", "free_energy_at_25_C_kJ_per_mol": {"ωB97M-V": -90.9, "PBE0-D3(BJ)": -77.6, "r²SCAN-D4": -98.0, "LC-ωPBE-D3(BJ)": -78.5, "CCSD(T)": -91.6, "ωB97M-V in C-PCM": -100.1}, "energy_without_thermal_terms_by_ωB97M-V_kJ_per_mol": -148.4, "centre": "Si2", "centre's_charge": 1.99, "centre's_neighbours": [{"atoms": "Si2–H5", "group": "H₂, which leaves", "length_ang": 3.58, "bond_order": 0, "charge": -0.0}, {"atoms": "Si2–O1", "group": "OH", "length_ang": 1.685, "bond_order": 0.66, "charge": -0.89, "hydrogen_bonds_accepted": 1}, {"atoms": "Si2–O3", "group": "OH", "length_ang": 1.656, "bond_order": 0.73, "charge": -0.95, "hydrogen_bonds_accepted": 0}, {"atoms": "Si2–F4", "group": "F", "length_ang": 1.65, "bond_order": 0.58, "charge": -0.61, "hydrogen_bonds_accepted": 0}, {"atoms": "Si2–F6", "group": "F", "length_ang": 1.707, "bond_order": 0.49, "charge": -0.66, "hydrogen_bonds_accepted": 0}, {"atoms": "Si2–F7", "group": "F", "length_ang": 1.713, "bond_order": 0.49, "charge": -0.66, "hydrogen_bonds_accepted": 0}]}], "barrier": {"at_25_C_kJ_per_mol": {"ωB97M-V": 64.0, "PBE0-D3(BJ)": 58.4, "r²SCAN-D4": 38.8, "LC-ωPBE-D3(BJ)": 73.7, "CCSD(T)": 71.7, "ωB97M-V in C-PCM": 59.8}, "range_over_the_methods_kJ_per_mol": 34.9, "that_range_as_percent_of_ωB97M-V's_barrier": 55, "by_ωB97M-V_it_runs": "from the separate reactants to saddle 2", "its_parts_by_ωB97M-V_kJ_per_mol": {"energy_in_a_vacuum": -48.9, "the_continuum": 39.7, "zero_point_energy": 9.7, "thermal_enthalpy": -8.4, "minus_T_times_entropy": 71.8}, "the_same_rise_by_the_structures'_B3LYP-D4_kJ_per_mol": 77.8}, "rates": [{"celsius": 25, "barrier_by_ωB97M-V_kJ_per_mol": 64.0, "log10_of_the_rate_per_second_with_1_mol_per_L_of_etchant": {"ωB97M-V": 1.6, "PBE0-D3(BJ)": 2.6, "r²SCAN-D4": 6.0, "LC-ωPBE-D3(BJ)": -0.1, "CCSD(T)": 0.2, "ωB97M-V in C-PCM": 2.3}, "log10_of_the_dilute_rate_constant_from_the_separate_reactants_by_ωB97M-V_L_per_mol_s": 1.6}, {"celsius": 80, "barrier_by_ωB97M-V_kJ_per_mol": 76.3, "log10_of_the_rate_per_second_with_1_mol_per_L_of_etchant": {"ωB97M-V": 1.6, "PBE0-D3(BJ)": 2.4, "r²SCAN-D4": 5.3, "LC-ωPBE-D3(BJ)": 0.1, "CCSD(T)": 0.4, "ωB97M-V in C-PCM": 2.2}}], "net_reaction": {"about": "That bond's reaction with the neutral reagent, between separate molecules in the continuum with no explicit water, each at 1 mol/L but for water, which is pure. Against eight measured equilibria, ωB97M-V's net reactions are 28 kJ/mol (109%) too favourable for the four in which HF replaces a borate's OH, and 6 (47%) off on average for the rest. Against the NBS tables (Wagman et al., J. Phys. Chem. Ref. Data 11, Suppl. 2, 1982), ωB97M-V in SMD hydrates a lone HF 14 kJ/mol (43%) too weakly, and a water 4 kJ/mol (16%) too strongly, which by itself makes the side with HF too high.", "smiles": "F + O[SiH](O)F >> O[Si](O)(F)F + [H][H]", "free_energy_at_25_C_kJ_per_mol": {"ωB97M-V": -115.5, "PBE0-D3(BJ)": -108.1, "r²SCAN-D4": -125.7, "LC-ωPBE-D3(BJ)": -110.0, "CCSD(T)": -116.6, "ωB97M-V in C-PCM": -120.5}, "energy_without_thermal_terms_by_ωB97M-V_kJ_per_mol": -111.8}, "other_saddles_or_held_points": {"about": "These are the structures' own B3LYP-D4 energies, with no thermal terms, above the reactants' complex. None is on the paths above.", "list": [{"between": ["intermediate 1", "an adduct"], "is_a_saddle": true, "energy_kJ_per_mol": 63.2, "changing_bonds_ang": ["Si–F 2.17", "F–H 1.21", "O–H 1.15"]}, {"between": ["intermediate 1", "an adduct"], "is_a_saddle": true, "energy_kJ_per_mol": 70.0, "changing_bonds_ang": ["Si–F 2.10", "F–H 1.21", "O–H 1.04", "O–H 1.14", "O–H 1.50"]}, {"between": ["the products' complex", "an adduct"], "is_a_saddle": true, "energy_kJ_per_mol": 88.1, "changing_bonds_ang": ["Si–H 1.66", "H–H 1.01", "O–H 1.21"]}, {"between": ["the products' complex", "an adduct"], "is_a_saddle": true, "energy_kJ_per_mol": 95.1, "changing_bonds_ang": ["Si–H 1.64", "H–H 1.04", "O–H 1.53", "O–H 1.03", "O–H 1.17"]}]}, "starts_in_the_search": 8431, "series": ["Si–H, with OH or F on the centre, in which what changes is the number of F groups on the centre", "Si(OH)₂F–H with each etchant"], "structures_ang": {"the separate cluster": ["O -0.357 -1.376 -0.333", "Si -0.081 0.226 -0.416", "O -0.320 1.043 0.971", "F 1.457 0.446 -0.872", "H 0.109 -1.949 0.297", "H -0.956 0.791 -1.438", "H 0.148 0.819 1.791"], "the reactants' complex": ["O -1.314 0.553 -2.004", "Si -2.287 0.097 -0.793", "O -2.190 0.978 0.564", "F -1.929 -1.446 -0.415", "H -3.676 0.110 -1.260", "F 1.626 2.308 0.411", "F 0.049 1.322 1.793", "O 1.610 -1.857 -0.510", "O 0.614 -1.281 1.967", "O 1.293 0.578 -1.710", "H -0.310 0.578 -1.897", "H -1.323 1.128 1.039", "H 0.919 1.877 1.048", "H 2.530 -2.135 -0.387", "H 1.265 -1.689 0.405", "H -0.233 -1.731 2.107", "H 0.390 -0.319 1.943", "H 1.488 1.232 -1.006", "H 1.476 -0.302 -1.294"], "saddle 1": ["O -1.303 1.817 -1.694", "Si -2.108 1.082 -0.451", "O -1.962 -0.534 -0.272", "F -3.593 1.092 -1.182", "H -2.421 1.884 0.735", "F -0.105 1.240 0.517", "F 0.279 0.422 2.681", "O 2.080 -2.135 -0.441", "O -0.155 -1.946 1.168", "O 1.997 0.541 -0.978", "H -0.362 1.977 -1.534", "H -1.232 -0.960 0.247", "H 0.104 0.803 1.754", "H 2.118 -1.177 -0.691", "H 1.872 -2.602 -1.265", "H 0.657 -2.062 0.616", "H 0.107 -1.322 1.869", "H 1.257 0.832 -0.393", "H 2.769 1.048 -0.684"], "intermediate 1": ["O 1.301 1.051 0.070", "Si -0.135 1.920 0.278", "O -1.404 1.610 -0.793", "F 0.452 3.208 -0.728", "H -0.295 2.864 1.405", "F -0.723 0.629 1.271", "F 1.149 -3.091 0.882", "O -1.621 -1.021 -1.561", "O 0.344 -1.317 2.898", "O 0.952 -1.478 -0.866", "H 1.153 -0.578 -0.497", "H -1.405 2.196 -1.564", "H 1.949 1.511 -0.485", "H -1.619 -0.061 -1.325", "H -1.790 -1.048 -2.515", "H -0.010 -0.604 2.329", "H 0.640 -1.998 2.264", "H 0.006 -1.407 -1.170", "H 1.056 -2.388 0.108"], "saddle 2": ["O 1.650 0.448 -1.068", "Si 1.437 1.540 0.142", "O -0.039 2.151 0.518", "F 1.914 2.848 -0.768", "H 1.138 0.213 1.244", "F 2.662 1.765 1.209", "F -0.067 -1.493 1.756", "O -2.033 0.357 1.098", "O -2.038 -0.497 -1.563", "O 0.241 -1.934 -0.880", "H 0.108 -2.015 0.092", "H -0.733 1.520 0.837", "H 0.603 -0.552 1.487", "H -1.502 -0.376 1.470", "H 1.260 -0.449 -0.960", "H -1.232 -1.050 -1.441", "H -1.753 0.232 -2.135", "H -2.148 0.096 0.154", "H 0.531 -2.804 -1.193"], "the products' complex": ["O 1.013 1.720 -0.793", "Si -0.575 1.980 -0.296", "O -1.233 1.261 1.043", "F -1.510 3.010 -1.183", "H 1.084 -0.217 1.991", "F -1.054 0.709 -1.330", "F -0.076 3.312 0.657", "O 0.064 -2.576 -0.185", "O -2.120 -1.348 0.912", "O 1.919 -0.818 -1.165", "H 1.596 0.112 -1.060", "H -1.592 0.352 0.914", "H 2.021 -0.941 -2.121", "H 0.536 -3.103 0.477", "H -2.846 -1.476 0.282", "H 1.724 -0.538 2.249", "H -1.345 -1.810 0.503", "H 0.738 -1.936 -0.531", "H 1.655 2.306 -0.367"]}, "run_times": ["search by a learned potential (OrbMol-v2) plus a model of solvation, 2 runs (12 to 19 atoms): 333 to 983 s each on 16 vCPUs (AMD EPYC, Intel Xeon).", "convergence of saddles, with the descents to their ends, by B3LYP-D4 in C-PCM water, in PySCF, 6 runs (19 atoms): 334 to 411 s each on 8 vCPUs (AMD EPYC, Intel Xeon).", "relaxation of the lowest candidates by B3LYP-D4 in C-PCM water, in PySCF, 3 runs (19 atoms): 187 to 338 s each on 8 vCPUs (AMD EPYC, Intel Xeon).", "vibrations by B3LYP-D4 in C-PCM water, in PySCF, 5 runs (19 atoms): 191 to 308 s each on 16 vCPUs (AMD EPYC).", "def2-TZVPD single points in PySCF, in four functionals in SMD water, and in ωB97M-V also in C-PCM and a vacuum, 14 runs (2 to 19 atoms): 5 to 437 s each on 4 vCPUs (AMD EPYC, Intel Xeon).", "search by a learned potential (OrbMol-v2) plus a model of solvation, 4 runs (2 to 7 atoms): 11 to 138 s each on 4 vCPUs (AMD EPYC).", "relaxation of the lowest candidates by B3LYP-D4 in C-PCM water, in PySCF, 5 runs (2 to 12 atoms): 12 to 105 s each on 4 vCPUs (AMD EPYC).", "vibrations by B3LYP-D4 in C-PCM water, in PySCF, 5 runs (2 to 12 atoms): 4 to 189 s each on 4 vCPUs (AMD EPYC)."]}